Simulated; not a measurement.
{"formula": "BiZrTaO6", "space_group": "P-31c", "property": "relaxed structure and formation energy", "method": {"name": "r²SCAN", "program": "dft", "known_error": "On oxides and halides in our tests, it missed measured formation enthalpies by 0.07 eV per atom and volumes by 1% on average. Its competing phases and elements may have used one too. Put on one zero, their energies agreed within 0.13 meV per atom in nine of ten, but about one magnetic run in fifty ended in another state."}, "notes": ["A learned potential took the relaxation's first steps, and DFT finished it. No distortion of lower symmetry was looked for, except any that an order of spins or orbitals brings, so the crystal may be unstable against one.", "The values with spin–orbit coupling rest on a further run, with no atom moved. All the others leave it out. In our tests on four compounds of Pb, formation energies lay 0.12 eV per atom below measured enthalpies on average without the coupling, and 0.03 below with it.", "The hull is built from a list of measured and predicted phases of these elements, in the same method. Most of those were relaxed by a learned potential and then loosely by DFT, which in a few left the potential's cell as it was.", "In our tests the cohesive energies of 22 transition metals missed by 0.4 eV per atom on average, and a compound carries its elements' errors in proportion.", "Without spin–orbit coupling, which lowers free atoms of Tl, Pb, Bi and Po, the cohesive energy is too high.", "Our list of phases has no other structure of this formula, so none was compared.", "With spin–orbit coupling a gap in r²SCAN is usually too narrow, so it needn't be nearer the real one than the gap without."], "structure": {"cell": {"a": 5.421, "c": 9.769}, "sites": [["Bi", "2b", 0, 0, 0], ["Zr", "2c", "1/3", "2/3", 0.25], ["Ta", "2d", "2/3", "1/3", 0.25], ["O", "12i", 0.0146, 0.3706, 0.639]], "relaxed_in": "r²SCAN", "before_relaxation": {"source": "a calculated one from the Alexandria database", "space_group": "P-31c", "cell": {"a": 5.469, "c": 9.88}, "sites": [["Bi", "2b", 0, 0, 0], ["Zr", "2c", "1/3", "2/3", 0.25], ["Ta", "2d", "2/3", "1/3", 0.25], ["O", "12i", 0.0155, 0.3698, 0.639]]}}, "values": {"formation_energy_eV_per_atom": -2.788, "energy_above_hull_meV_per_atom": 77, "cohesive_energy_eV_per_atom": 6.45, "band_gap_eV": 2.78, "gap_is_direct": false, "least_direct_gap_eV": 3.28, "density_g_per_cm3": 7.71, "volume_Å3_per_atom": 13.81, "magnetic_order": "none", "formation_energy_with_spin_orbit_eV_per_atom": -2.726, "band_gap_with_spin_orbit_eV": 2.23, "least_direct_gap_with_spin_orbit_eV": 2.49, "dimensions_of_bonding": 3, "is_polar": false, "nearest_neighbours_Å": {"Ta–O": 1.99, "Zr–O": 2.1, "Bi–O": 2.39}, "neighbours": {"Bi": "6 O at 2.39 Å [BiO₆ octahedron]", "Zr": "6 O at 2.10 Å [ZrO₆ octahedron, angles 78 to 96°]", "Ta": "6 O at 1.99 Å [TaO₆ octahedron, angles 83 to 93°]", "O": "1 Ta at 1.99 Å, 1 Zr at 2.10 Å (Ta–O–Zr 100°) and 1 Bi at 2.39 Å"}, "shortest_distances_of_other_pairs_Å": {"Zr–Ta": 3.13, "Bi–Zr": 3.97, "Bi–Ta": 3.97}, "lowest_mixture_of_other_formulas": [{"formula": "BiTaO4", "space_group": "Pnna", "share_of_atoms": 0.667, "formation_energy_eV_per_atom": -2.427, "structure_is_from": "the Materials Project"}, {"formula": "ZrO2", "space_group": "P2_1/c", "share_of_atoms": 0.333, "formation_energy_eV_per_atom": -3.742, "structure_is_from": "the Materials Project"}], "energy_above_that_mixture_meV_per_atom": 77}, "notes_on_the_results": {"notes": ["Through its 6 O, Bi shares corners with 6 Zr and 6 Ta. Through its 6 O, Zr shares edges with 3 Ta, and corners with 6 Bi. Through its 6 O, Ta shares edges with 3 Zr, and corners with 6 Bi.", "The formation energy is relative to rhombohedral Bi, ω-Zr (lower in r²SCAN than its usual form), bcc Ta and O₂ molecules.", "No moments survive from a start with parallel spins.", "The band gap is indirect, from Γ to M. The least direct gap lies at Γ.", "Without spin–orbit coupling, a wide gap in r²SCAN of an oxide of Bi is typically within about 10% of the measured edge of absorption."]}, "run_times": {"relaxation_and_ground_state": ["The learned potential PET-MAD, first guess at the structure, which DFT may not use (18 atoms): 14 s on 4 vCPUs (AMD EPYC).", "r²SCAN single point, 3 runs (18 atoms): from 7 s (32 k-points) to 11 s (196 k-points) on 4 vCPUs (AMD EPYC), summing to 26 s.", "r²SCAN relaxation (18 atoms, 48 k-points, 5 steps): 15 s on 4 vCPUs (AMD EPYC).", "r²SCAN single point with band energies (18 atoms, 48 k-points, bands at 52 k-points): 11 s on 16 vCPUs (AMD EPYC).", "r²SCAN single point with band energies (18 atoms, 48 k-points, bands at 9 k-points): 7 s on 4 vCPUs (AMD EPYC).", "r²SCAN+SOC single point with band energies, 2 runs (18 atoms, 32 k-points): 11 s (bands at 10 k-points) and 11 s (with a search for the band edges over many further k-points) on 16 vCPUs (AMD EPYC).", "Together these used 13 vCPU-minutes."]}}